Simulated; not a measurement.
{"formula": "Pb2NbO2(SeO3)2Cl", "space_group": "P2_1", "property": "Bader charges", "method": {"name": "r²SCAN, with Bader's analysis of the density", "program": "our DFT code", "known_error": "In our tests on over 100 crystals, our DFT code's and VASP's mean charges of an element differed by 0.01 e in the median, and by about 0.3 e at most, in perchlorates, where our DFT code's match a calculation with all the electrons."}, "notes": ["Sites are numbered by element in the order of the structure's list, and are given only where an element's atoms differ by 0.05 e or more.", "A Bader charge is not an oxidation state: in a salt it's usually smaller, and in an alloy it also counts how the atoms share the space.", "Our own script averages the atoms' charges, and gives any maximum of the density on a bond between two like atoms of a non-metal or metalloid to those atoms.", "The values leave out spin–orbit coupling.", "The remaining notes are on the crystal's structure and ground state.", "The gap in r²SCAN is typically 20 to 30% too narrow, by our tests."], "values": {"mean_charges_e": {"Pb": 1.49, "Nb": 2.85, "Se": 2.06, "Cl": -0.7, "O": -1.16}, "charges_of_unlike_sites_e": {"O1": -1.15, "O2": -1.17, "O3": -1.16, "O4": -1.17, "O5": -1.09, "O6": -1.16, "O7": -1.16, "O8": -1.19}, "mean_basin_volumes_Å3": {"Pb": 23.1, "Nb": 9.4, "Se": 15.2, "Cl": 31.1, "O": 14.7}}, "structure": {"cell": {"a": 8.656, "b": 5.429, "c": 10.803, "beta": 112.31}, "sites": [["Pb", "2a", 0.1837, 0, 0.202], ["Pb", "2a", 0.3122, 0.4523, 0.5213], ["Nb", "2a", 0.342, 0.4465, 0.9302], ["Se", "2a", 0.1142, 0.9479, 0.7932], ["Se", "2a", 0.483, 0.4443, 0.2715], ["Cl", "2a", 0.1421, 0.9306, 0.4523], ["O", "2a", 0.0918, 0.3998, 0.2654], ["O", "2a", 0.1262, 0.2184, 0.8807], ["O", "2a", 0.1759, 0.7344, 0.923], ["O", "2a", 0.3185, 0.3815, 0.1267], ["O", "2a", 0.3289, 0.505, 0.7648], ["O", "2a", 0.421, 0.6967, 0.3339], ["O", "2a", 0.4383, 0.2198, 0.3672], ["O", "2a", 0.4695, 0.1415, 0.9637]], "relaxed_in": "r²SCAN", "starting_structure": "a measured one from the Crystallography Open Database"}, "ground_state": {"method": "r²SCAN", "program": "our DFT code", "energy_above_hull_meV_per_atom": 0, "magnetic_order": "none"}, "run_times": {"this_property": ["Our DFT code, r²SCAN single point with Bader charges (28 atoms, 96 k-points): 30 s on 16 vCPUs (AMD EPYC)."]}}